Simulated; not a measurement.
{"material": "amorphous SiO₂/largely crystalline HfO₂ with an oxide layer of 50% Sr and 50% Ta", "family": "dipole layers between amorphous silica and largely crystalline hafnia", "design": {"dopant": "Ta", "codopant": "Sr", "share": 50}, "added_cations_1e14_per_cm2": {"Sr": 3.63, "Ta": 3.63}, "method": "Learned potentials made this structure. NEP89 quenched the two films, and PET-MAD relaxed them, and then, with every mass set to 25 u, melted the middle of the stack at 5000 K, held it at 3200 K for 4.5 ps, cooled it to 1400 K in 9 ps and then to 100 K, and relaxed it. r²SCAN at 500 eV (PAW, Γ point, dipole correction) then relaxed it for up to 12 steps, towards 0.12 eV/Å. Atoms tagged 0 stayed where the potentials put them, and those tagged 2 moved as one body. The undoped stacks' and crystalline oxides' values were calculated beforehand in the DFT code, with the same PAW files. A threshold shift is the vacuum step of a blank, which is the same stack with a layer of HfO₂, less this stack's.", "check_against_measurements": "This method missed its check: for six elements, differences between mean shifts were 0.32 V off, where 0.25 was allowed and predicting no change gives 0.44. That supports a large change's direction, and not its size. The other quantities are unchecked. Measured with Sr alone, in other stacks: the most negative of five caps of unknown dose (Kirsch et al., Applied Physics Letters, 2008), whose shifts were 0.25 to 0.6 V in size (Sivasubramani et al., VLSI Symposium 2007).", "limits": "There is no silicon channel, gate metal or fixed charge, and the layer was put at the interface by hand. The potentials have no explicit long-range electrostatics. PET-MAD's energies favour large dipoles more than r²SCAN's do, so it probably exaggerates differences between layers. The slab's free faces can set its gap. The melt's height is fixed by an assumed volume for each oxide, which the added thickness mostly repeats.", "note": "This is one small glass. Its step scatters from glass to glass by 0.6 to 1.2 V, depending on the layer, so only the mean of many is a prediction. A state's shares are as the DFT code divides it among the atoms, and another division would give other shares.", "zero_of_the_shifts": "The blank only adds HfO₂ to HfO₂, which should shift nothing, yet its vacuum step lies 0.26 ± 0.05 V from that of the stack with no layer, for an unknown cause. So the zero of these shifts is unsure by about that much, and those from the blank were mostly more negative than the measured ones.", "threshold_shift_of_all_cells_V": {"mean": -0.627, "standard_error": 0.074, "cells": 128, "mean_from_the_stack_with_no_layer": -0.362}, "r2SCAN": {"vacuum_step_hafnia_less_silica_eV": -1.386, "slab_gap_eV": 3.599, "highest_filled_state_shares": {"Si": 0.04, "O": 0.96, "Hf": 0.0, "Sr": 0.01, "Ta": 0.0}, "lowest_empty_state_shares": {"Si": 0.0, "O": 0.36, "Hf": 0.14, "Sr": 0.0, "Ta": 0.5}, "threshold_shift_V": -0.447, "largest_force_left_eV_per_angstrom": 1.16, "dopants": {"Sr": {"effective_coordination_number": 5.29, "oxygen_bond_angstrom": 2.506, "share_of_its_oxygens_on_Si": 0.38, "share_of_its_oxygens_on_Hf": 0.5}, "Ta": {"effective_coordination_number": 4.41, "oxygen_bond_angstrom": 1.913, "share_of_its_oxygens_on_Si": 0.3, "share_of_its_oxygens_on_Hf": 0.6}}, "Si_O_Si_bridges": 42, "oxygens_on_one_Si": 12, "O_O_bonds": 0}, "structure_from_the_learned_potentials": {"cell_angstrom": [10.5, 10.5, 30.0], "elements": "Si O O O O Si O Si O O O O O O O O Si O O O O Si Si O Si Si Si Si O O O O O O O O O Si O O O Si Si O O O Si O Si Si Si Si O O Si O O O O O O O Si Si O O Si Si O Si O O Hf O O O Hf O O Hf O Hf Hf Hf O O O Hf Hf Hf O O O O O O O O O O O Hf O Hf Hf O O O Hf Hf O Hf O Hf O O O O O Hf Hf O O O O O Hf O O O O Hf Hf O Hf O O O O O O O Hf Hf Sr O Ta O O Ta O O Sr O O Ta O O O O O O O Sr Sr Ta", "tags": "1111100110011010000000000111011101111111110010011001101101101011000000012121111111212112121212121221222211211111112122222122211122122111222212221111111111111111111111", "positions_angstrom": [[2.672, 7.215, 12.844], [4.824, 9.868, 13.78], [8.767, 8.749, 10.561], [2.874, 1.802, 15.021], [4.038, 10.356, 10.667], [8.188, 0.898, 7.029], [1.486, 5.811, 5.38], [2.566, 10.147, 11.398], [2.325, 7.169, 14.475], [5.612, 6.841, 7.377], [10.018, 4.666, 8.64], [8.404, 3.62, 10.404], [1.873, 5.923, 12.341], [2.063, 1.444, 8.0], [10.41, 6.549, 10.616], [3.98, 1.221, 6.052], [5.26, 0.381, 6.622], [0.76, 6.857, 7.696], [5.217, 0.581, 8.223], [10.128, 4.132, 6.133], [8.543, 2.496, 7.356], [6.962, 6.324, 8.176], [1.515, 7.2, 6.29], [6.756, 0.891, 6.217], [4.861, 9.972, 9.331], [0.966, 5.41, 11.122], [9.771, 2.797, 10.83], [2.175, 5.929, 15.57], [9.312, 0.175, 6.055], [2.499, 0.702, 12.557], [8.03, 6.163, 11.451], [7.38, 8.141, 13.493], [3.102, 7.544, 6.503], [4.3, 7.116, 12.701], [0.02, 0.156, 16.75], [2.3, 8.65, 12.165], [6.288, 9.465, 9.965], [9.977, 1.676, 16.37], [1.536, 10.274, 10.158], [10.437, 1.782, 9.658], [6.572, 5.438, 9.476], [8.637, 1.318, 13.456], [1.259, 4.335, 6.094], [4.125, 8.691, 8.638], [1.897, 5.444, 9.818], [7.865, 5.227, 7.31], [2.407, 1.551, 6.37], [9.763, 7.774, 12.707], [9.161, 7.322, 11.273], [0.943, 5.465, 8.517], [9.067, 4.085, 7.389], [7.751, 9.144, 9.345], [2.387, 4.447, 14.934], [0.387, 9.993, 7.92], [8.912, 8.693, 13.724], [6.269, 1.021, 18.907], [1.448, 0.438, 5.674], [9.427, 1.951, 12.166], [8.834, 10.217, 13.266], [7.754, 7.709, 8.608], [0.34, 3.946, 11.353], [8.077, 10.421, 8.374], [7.28, 4.798, 10.811], [2.25, 3.024, 15.776], [0.643, 8.482, 5.737], [5.111, 9.277, 6.298], [0.287, 9.986, 6.296], [4.492, 8.036, 7.181], [2.027, 2.975, 5.636], [0.948, 0.635, 8.921], [1.867, 4.512, 7.597], [9.459, 1.63, 14.835], [8.445, 9.819, 23.081], [7.927, 9.581, 17.254], [4.564, 9.812, 24.567], [8.659, 8.129, 19.124], [10.258, 1.114, 20.505], [5.888, 6.015, 17.524], [6.102, 2.798, 20.761], [7.443, 9.874, 19.274], [2.98, 3.321, 17.228], [7.474, 6.457, 18.96], [0.611, 1.057, 24.178], [2.078, 6.334, 19.284], [7.33, 1.07, 22.798], [0.973, 1.591, 18.828], [8.675, 6.252, 20.85], [5.862, 1.065, 24.192], [10.143, 8.168, 20.518], [3.202, 6.303, 23.087], [9.059, 4.61, 15.365], [1.756, 9.805, 24.606], [3.487, 7.784, 18.898], [4.565, 6.306, 24.569], [5.988, 6.171, 20.349], [1.757, 6.302, 24.606], [3.499, 9.244, 16.575], [7.01, 6.318, 24.62], [1.76, 2.804, 24.605], [3.42, 6.38, 20.982], [4.615, 4.562, 22.604], [0.613, 8.056, 24.182], [4.611, 1.06, 22.606], [0.612, 4.555, 24.181], [4.662, 7.854, 17.178], [8.861, 6.51, 17.261], [4.568, 2.814, 24.561], [6.036, 8.27, 18.729], [7.571, 2.609, 19.14], [4.747, 8.121, 20.515], [0.881, 2.984, 20.788], [4.89, 1.024, 20.491], [3.549, 9.783, 20.885], [10.008, 4.616, 20.485], [9.858, 1.069, 22.594], [5.838, 3.679, 18.478], [9.862, 8.064, 22.599], [4.615, 8.055, 22.609], [9.815, 9.819, 24.552], [5.861, 4.565, 24.194], [8.448, 6.318, 23.087], [5.249, 3.872, 15.594], [7.333, 8.067, 22.801], [7.011, 2.816, 24.614], [7.007, 9.816, 24.611], [8.714, 9.767, 21.005], [4.936, 4.46, 20.562], [5.449, 7.499, 15.333], [2.084, 1.055, 22.79], [9.816, 6.313, 24.56], [8.778, 2.891, 20.847], [8.446, 2.819, 23.083], [3.201, 9.806, 23.088], [0.712, 9.859, 20.493], [9.542, 8.609, 17.109], [3.528, 1.448, 19.039], [9.859, 4.567, 22.598], [2.088, 8.054, 22.797], [7.332, 4.572, 22.803], [2.084, 4.554, 22.792], [8.788, 0.955, 19.164], [9.818, 2.815, 24.554], [5.864, 8.062, 24.196], [3.2, 2.807, 23.083], [2.123, 10.068, 14.701], [7.144, 1.856, 13.583], [9.745, 4.787, 16.973], [3.463, 2.891, 20.964], [3.382, 6.133, 16.709], [5.518, 8.222, 13.687], [6.279, 4.242, 11.897], [0.744, 6.352, 20.747], [2.186, 9.975, 18.506], [8.998, 2.679, 17.291], [0.679, 2.865, 16.256], [4.729, 4.487, 17.2], [0.815, 4.603, 18.778], [3.474, 4.687, 19.109], [0.69, 7.877, 18.586], [9.612, 8.461, 15.143], [6.019, 9.774, 20.762], [8.534, 4.592, 18.835], [0.791, 5.889, 16.383], [4.663, 1.78, 13.272], [7.112, 4.266, 14.085], [2.256, 2.874, 19.304]]}, "structure_after_r2SCAN": {"cell_angstrom": [10.5, 10.5, 30.0], "elements": "Si O O O O Si O Si O O O O O O O O Si O O O O Si Si O Si Si Si Si O O O O O O O O O Si O O O Si Si O O O Si O Si Si Si Si O O Si O O O O O O O Si Si O O Si Si O Si O O Hf O O O Hf O O Hf O Hf Hf Hf O O O Hf Hf Hf O O O O O O O O O O O Hf O Hf Hf O O O Hf Hf O Hf O Hf O O O O O Hf Hf O O O O O Hf O O O O Hf Hf O Hf O O O O O O O Hf Hf Sr O Ta O O Ta O O Sr O O Ta O O O O O O O Sr Sr Ta", "tags": "1111100110011010000000000111011101111111110010011001101101101011000000012121111111212112121212121221222211211111112122222122211122122111222212221111111111111111111111", "positions_angstrom": [[2.663, 7.525, 12.91], [4.72, 10.36, 13.693], [8.736, 8.804, 10.605], [3.449, 2.549, 14.708], [4.049, 10.455, 10.634], [8.188, 0.898, 7.029], [1.486, 5.811, 5.38], [2.568, 10.333, 11.375], [2.142, 7.616, 14.478], [5.612, 6.841, 7.377], [10.018, 4.666, 8.64], [8.479, 3.735, 10.476], [1.989, 6.175, 12.326], [2.063, 1.444, 8.0], [10.395, 6.682, 10.788], [3.98, 1.221, 6.052], [5.26, 0.381, 6.622], [0.76, 6.857, 7.696], [5.217, 0.581, 8.223], [10.128, 4.132, 6.133], [8.543, 2.496, 7.356], [6.962, 6.324, 8.176], [1.515, 7.2, 6.29], [6.756, 0.891, 6.217], [4.861, 9.972, 9.331], [1.034, 5.592, 11.168], [9.884, 2.931, 10.819], [2.09, 6.425, 15.599], [9.312, 0.175, 6.055], [2.496, 1.047, 12.369], [8.001, 6.256, 11.55], [7.328, 8.809, 13.431], [3.102, 7.544, 6.503], [4.3, 7.465, 12.915], [-0.052, 0.728, 16.747], [2.281, 8.906, 12.167], [6.278, 9.459, 9.966], [10.21, 2.27, 16.203], [1.534, 10.296, 10.142], [10.487, 1.862, 9.646], [6.625, 5.47, 9.517], [8.771, 1.539, 13.435], [1.259, 4.335, 6.094], [4.125, 8.691, 8.638], [1.886, 5.609, 9.808], [7.865, 5.227, 7.31], [2.407, 1.551, 6.37], [9.629, 7.916, 12.889], [9.123, 7.429, 11.425], [0.943, 5.465, 8.517], [9.067, 4.085, 7.389], [7.746, 9.143, 9.354], [2.468, 5.012, 14.913], [0.387, 9.993, 7.92], [8.892, 9.015, 13.834], [5.981, 1.881, 19.092], [1.448, 0.438, 5.674], [9.63, 2.1, 12.174], [9.318, 10.51, 13.463], [7.754, 7.709, 8.608], [0.459, 4.089, 11.344], [8.077, 10.421, 8.374], [7.319, 4.87, 10.886], [2.615, 3.521, 15.598], [0.643, 8.482, 5.737], [5.111, 9.277, 6.298], [0.287, 9.986, 6.296], [4.492, 8.036, 7.181], [2.027, 2.975, 5.636], [0.948, 0.635, 8.921], [1.867, 4.512, 7.597], [9.3, 2.234, 14.835], [8.227, 10.656, 23.208], [7.793, 10.436, 17.358], [4.346, 10.649, 24.695], [8.431, 8.977, 19.255], [9.984, 1.922, 20.59], [5.705, 6.813, 17.709], [5.806, 3.624, 21.063], [7.234, 10.751, 19.33], [3.03, 3.913, 17.138], [7.275, 7.26, 19.077], [0.392, 1.894, 24.305], [1.822, 7.124, 19.413], [7.112, 1.907, 22.925], [0.731, 2.374, 18.911], [8.436, 7.035, 20.927], [5.644, 1.902, 24.319], [9.921, 8.994, 20.628], [2.984, 7.14, 23.214], [8.661, 5.501, 15.459], [1.537, 10.642, 24.733], [3.294, 8.53, 18.987], [4.346, 7.144, 24.696], [5.741, 7.033, 20.486], [1.539, 7.139, 24.733], [3.415, 10.08, 16.701], [6.792, 7.156, 24.747], [1.542, 3.641, 24.732], [3.194, 7.138, 21.092], [4.396, 5.4, 22.731], [0.395, 8.893, 24.31], [4.393, 1.897, 22.733], [0.394, 5.392, 24.309], [4.486, 8.599, 17.253], [8.74, 7.236, 17.536], [4.35, 3.652, 24.688], [5.83, 9.119, 18.795], [7.188, 3.484, 19.53], [4.562, 8.926, 20.607], [0.638, 3.766, 20.899], [4.603, 1.804, 20.642], [3.32, 10.59, 21.007], [9.775, 5.415, 20.597], [9.639, 1.906, 22.722], [5.547, 4.563, 18.805], [9.644, 8.901, 22.726], [4.397, 8.892, 22.736], [9.597, 10.656, 24.68], [5.643, 5.402, 24.321], [8.23, 7.156, 23.214], [5.428, 4.574, 15.904], [7.115, 8.904, 22.928], [6.792, 3.653, 24.741], [6.789, 10.653, 24.738], [8.504, 10.668, 21.089], [4.612, 5.347, 20.671], [5.379, 8.257, 15.457], [1.866, 1.892, 22.917], [9.598, 7.15, 24.687], [8.55, 3.73, 21.068], [8.228, 3.656, 23.21], [2.982, 10.643, 23.216], [0.471, 10.673, 20.55], [9.352, 9.351, 17.212], [3.258, 2.237, 19.18], [9.641, 5.404, 22.725], [1.87, 8.891, 22.924], [7.114, 5.409, 22.93], [1.866, 5.392, 22.919], [8.502, 1.932, 19.24], [9.6, 3.652, 24.682], [5.645, 8.899, 24.323], [2.982, 3.644, 23.211], [2.292, 10.889, 14.686], [7.216, 1.828, 13.371], [9.522, 5.506, 17.005], [3.19, 3.737, 21.08], [3.245, 6.794, 16.729], [5.484, 8.762, 13.742], [6.316, 4.277, 11.955], [0.5, 7.17, 20.886], [1.966, 10.747, 18.571], [9.579, 3.508, 17.072], [1.183, 2.76, 15.763], [4.602, 5.249, 17.318], [0.585, 5.412, 18.923], [3.162, 5.453, 19.146], [0.489, 8.634, 18.689], [9.297, 8.785, 15.354], [5.8, 10.573, 20.85], [8.293, 5.24, 18.914], [0.676, 6.272, 16.356], [4.8, 2.112, 12.681], [7.117, 4.214, 14.288], [1.988, 3.663, 19.431]]}, "run_times": ["melt and quench of 2 cells with the learned potential PET-MAD, 64 runs (166 atoms): 3,141 to 6,192 s each on 4 vCPUs (AMD EPYC).", "r²SCAN relaxation, 128 runs (166 atoms): 117 to 1,399 s each on 16 vCPUs (AMD EPYC, Intel Xeon).", "HSE06 single point, 4 runs (166 atoms): 472 to 750 s each on 16 vCPUs (AMD EPYC, Intel Xeon)."]}